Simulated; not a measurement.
{"formula": "Rb2TcBr6", "space_group": "Fm-3m", "property": "orbital make-up of the electronic states", "method": {"name": "r²SCAN+rVV10, with Löwdin's projections of the states", "program": "our DFT code", "known_error": "In our tests on 61 crystals, our DFT code and VASP agreed within 0.05 eV on a centre and 1 point on a share nine times in ten, but another choice of orbitals often changes a share by 10 to 60% of itself, and typically moves a centre by 0.1 eV, or by 0.3 for an early metal's d and 0.7 for a metal's p."}, "notes": ["Our DFT code projects the states on free atoms' orbitals, made orthogonal by Löwdin's method, and our own script averages over energy, so counts and shares are approximate.", "A shell's centre is the mean energy of the middle 80% of its filled states, over all its element's atoms, and its marks are the means around their 10% and 90% points. Its count includes its share of the bonds, so a formally empty shell has one too.", "Energies are from the valence-band top, and states are counted down to −12 eV, or −17 for Rb 4p and Br 4p. A shell may have gaps between its marks, so its centre is a mean and needn't be a level. Weight in a distant band can pull a mark far out, and the centre too.", "The shares of the highest filled and the lowest empty state are means over any states that are degenerate with them. Those within 0.3 eV can differ, since a flatter band nearby can outweigh that state.", "The rest of the states lies in shells that aren't named, such as most elements' outer s, or in no orbital, as between the atoms. Most metals' empty p shells aren't projected on, so their neighbours' counts and shares take in part of that weight.", "These states are calculated without spin–orbit coupling, which would split Br 4p and Rb 4p.", "The remaining notes are on the crystal's structure and ground state.", "Without a U, the gap in r²SCAN+rVV10 of a compound with moments on an open d shell can be several times too narrow.", "r²SCAN+rVV10 can choose the wrong magnetic order, or give one to a crystal that really has none."], "structure": {"cell": {"a": 10.409}, "sites": [["Rb", "8c", 0.25, 0.25, 0.25], ["Tc", "4a", 0, 0, 0], ["Br", "24e", 0.242, 0, 0]], "relaxed_in": "r²SCAN+rVV10", "starting_structure": "a calculated one, made by putting other elements into a structure from the Materials Project or the Crystallography Open Database and relaxing it with the learned potential PET-OMat"}, "values": {"filled_shells": {"Rb 4p": {"electrons_per_atom": 6.0, "centre_eV": -9.36, "lower_mark_eV": -9.4, "upper_mark_eV": -9.3}, "Tc 4d": {"electrons_per_atom": 5.3, "centre_eV": -2.64, "lower_mark_eV": -3.7, "upper_mark_eV": -0.3}, "Br 4p": {"electrons_per_atom": 5.4, "centre_eV": -1.64, "lower_mark_eV": -3.5, "upper_mark_eV": -0.3}}, "shares_within_0.3_eV_of_the_valence_band_top_percent": {"Br 4p": 79, "Tc 4d": 20, "the rest": 1}, "shares_within_0.3_eV_of_the_conduction_band_bottom_percent": {"Tc 4d": 79, "Br 4p": 19, "the rest": 3}, "shares_of_the_highest_filled_state_percent": {"Br 4p": 100}, "shares_of_the_lowest_empty_state_percent": {"Tc 4d": 82, "Br 4p": 13, "the rest": 5}}, "ground_state": {"method": "r²SCAN+rVV10", "program": "our DFT code", "energy_above_hull_meV_per_atom": 0, "magnetic_order": "antiferromagnetic"}, "notes_on_the_results": {"notes": ["The highest energy at which Rb 4p holds most of the states is −9.28 eV, and the next band begins 4.95 eV above that."]}, "run_times": {"this_property": ["Our DFT code, r²SCAN+rVV10 single point with density of states (18 atoms, 48 k-points, 384-point k-mesh for the density of states, spin-polarised): 40 s on 16 vCPUs (Intel Xeon)."]}}